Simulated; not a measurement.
{"formula": "Li2ZnSnSe4", "space_group": "Pc", "property": "an insulator's quasiparticle gap, as photoemission measures it", "method": {"name": "G₀W₀, starting from the crystal as relaxed in r²SCAN", "program": "dft", "settings": {"start": "PBE"}, "as_run": ["G₀W₀ from PBE, by the DFT code, on the structure that r²SCAN relaxed in the DFT code, with the screening's full dependence on frequency and without spin–orbit coupling or phonons."], "by_quantity": ["band gap, least direct gap: G₀W₀ from PBE"], "in_general": "One step of many-body perturbation theory corrects a starting functional's band edges for screened exchange and correlation. Excitons, phonons and spin–orbit coupling, which usually lower absorption edges, are left out. Started from r²SCAN it averaged 0.1 eV above 24 simple solids' measured gaps, and started from HSE06 0.3, scattering by 0.2. From r²SCAN, shallow filled d levels left gaps too narrow, by 1.4 eV in CuCl and 0.5 in ZnO, probably partly because our basis is incomplete. The DFT code calculates the quasiparticle levels. Our own scripts extrapolate them in plane waves and k-points, interpolate the corrections onto the crystal's denser bands, and for heavy atoms may estimate spin–orbit coupling from its effect in r²SCAN.", "caveats": ["One step of GW depends on its start. From PBE it usually leaves gaps too narrow, most with shallow filled d levels, or where it more than doubles PBE's gap."]}, "notes": ["G₀W₀ from PBE, by the DFT code, on the structure that r²SCAN relaxed in the DFT code, with the screening's full dependence on frequency and without spin–orbit coupling or phonons."], "values": {"band_gap_by_G₀W₀_from_PBE_in_eV": 2.86, "least_direct_gap_by_G₀W₀_from_PBE_in_eV": 2.86, "excess_of_the_least_direct_gap_over_the_band_gap_by_G₀W₀_from_PBE_in_eV": 0}, "structure": {"cell": {"a": 6.732, "b": 7.068, "c": 10.738, "beta": 128.78}, "sites": [["Li", "2a", 0, 0.1598, 0], ["Li", "2a", 0.2534, 0.335, 0.755], ["Zn", "2a", 0.7475, 0.3249, 0.2509], ["Sn", "2a", 0.4995, 0.1729, 0.5028], ["Se", "2a", 0.1166, 0.1822, 0.4982], ["Se", "2a", 0.382, 0.3277, 0.2515], ["Se", "2a", 0.6275, 0.1673, 0.0086], ["Se", "2a", 0.8689, 0.3455, 0.7507]], "relaxed_in": "r²SCAN", "starting_structure": "a measured one from the Crystallography Open Database"}, "notes_on_the_results": {"notes": ["Band gap by G₀W₀: 2.86 eV, direct, at Γ.", "In PBE, G₀W₀'s two edge states lie 1.65 eV apart. With bare exact exchange in place of PBE's exchange and correlation they would lie 8.0 eV apart, so screening takes back 5.1 eV. The quasiparticles' weights Z are 0.75 at the top and 0.78 at the bottom.", "Convergence: 16 k-points, with the screening and the empty bands cut off at 100 eV, give an unconverged 2.81 eV. Extrapolating the mesh, from 8 and 16 points, changes that by +0.04 eV. Extrapolating the basis, by runs with harder PAW files and cutoffs of up to 260 eV on a coarser mesh, and by a remainder that is fitted to higher cutoffs in small cells, changes it by 0.00 eV. The numerical error is about ±0.06 eV, mostly from the basis.", "Spin–orbit coupling narrows r²SCAN's gap by 0.10 eV."], "on_the_method": {"caveats": ["The numerical error is about ±0.06 eV, mostly from the basis."], "uncertainty_of_the_calculation": {"band gap": "0.06 eV"}}}, "run_times": {"this_calculation": ["G₀W₀@PBE quasiparticle energies with their ground state, 3 runs (16 atoms): from 99 s (2 k-points, 2,029 bands, 165 eV screening cutoff) to 18 min (16 k-points, 1,000 bands, 100 eV screening cutoff) on 16 vCPUs, summing to 23 min.", "G₀W₀@PBE quasiparticle energies with their ground state, 2 runs (16 atoms, 2 k-points): 2.8 min (1,000 bands, 100 eV screening cutoff) and 5.4 min (1,085 bands, 105 eV screening cutoff) on 4 vCPUs (Intel Xeon).", "G₀W₀@PBE quasiparticle energies with their ground state (16 atoms, 2 k-points, 3,904 bands, 260 eV screening cutoff): 5.9 min on 60 vCPUs (AMD EPYC).", "r²SCAN single point with band energies (16 atoms, 36 k-points, bands at 3 k-points): 34 s on 4 vCPUs (Intel Xeon).", "r²SCAN+SOC single point with band energies (16 atoms, 36 k-points, with a search for the band edges over many further k-points): 34 s on 16 vCPUs (AMD EPYC).", "Together these used 13 vCPU-hours."]}}